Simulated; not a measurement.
{"formula": "AgCrP2Se6", "space_group": "C2", "property": "spontaneous polarisation and its reversal", "method": {"name": "r²SCAN+rVV10, with a search for a non-polar structure from which the Berry phase could be followed, at 0 K", "program": "The DFT code, with our own scripts for that search", "known_error": "The error of these figures isn't known, since our tests against measurement counted no such run."}, "notes": ["Of four far references that were found, DFT was given only the two that a learned potential, PET-OMat, chose after relaxing each itself. No value here is the potential's.", "References were sought only in the crystal's primitive cell. An antipolar order that needs a larger cell wasn't tried, and could lie far lower, even below the crystal.", "The search can miss a real ferroelectric, as in our tests it did NaNO₂, which reverses by turning its groups.", "The remaining notes are on the crystal's structure and ground state.", "Without a U, the gap in r²SCAN+rVV10 of a compound with moments on an open d shell can be several times too narrow.", "r²SCAN+rVV10 can choose the wrong magnetic order, or give one to a crystal that really has none."], "caution": "Some of these results are doubtful; see the notes after them.", "values": {"spontaneous_polarisation_μC_per_cm2": null, "switching_barrier_upper_bound_meV_per_atom": null, "polar_well_depth_upper_bound_meV_per_atom": null, "ideal_switching_field_upper_bound_MV_per_cm": null}, "structure": {"cell": {"a": 6.32, "b": 10.955, "c": 7.023, "beta": 106.64}, "sites": [["Ag", "2a", 0, 0, 0], ["Cr", "2a", 0, 0.6656, 0], ["P", "4c", 0.0521, 0.3329, 0.1639], ["Se", "4c", 0.2192, 0.5093, 0.2534], ["Se", "4c", 0.2257, 0.6744, 0.7499], ["Se", "4c", 0.2442, 0.8143, 0.2503]], "relaxed_in": "r²SCAN+rVV10", "starting_structure": "a calculated one from the Materials Project"}, "ground_state": {"method": "r²SCAN+rVV10", "program": "dft", "energy_above_hull_meV_per_atom": 0, "magnetic_order": "ferromagnetic", "kind_of_order_is_decided_in_this_method": false}, "notes_on_the_results": {"notes": ["This run failed a check, so its figures are only in these notes, as calculated, and aren't given as values. The non-polar structure that was found is so distant that, without a firm path to it, it says little of the polar well.", "No polarisation or barrier is given. The reference is a non-polar structure halfway to the reversed crystal, but it came out with no gap, or one under 0.15 eV, which in a magnet may be a failing of the calculation. Each atom is taken straight to a nearby place of its kind in the reversed copy, so routes on which a group turns far, and most on which layers slide, aren't tried.", "Relaxed with its symmetry held, the reference has space group C222, and came out 347 meV per atom above the crystal.", "With its own axes and origin, it has a = 6.68 Å, b = 11.642 Å and c = 6.393 Å, with Ag at 2a (0, 0, 0), Cr at 2b (0, 0.5, 0), P at 4k (0.25, 0.25, 0.1277), Se at 4k (0.25, 0.25, 0.7997) and Se at 8l (0.2374, 0.415, 0.2874).", "The reference lies so high that it says little of how firmly the crystal is polar, and no depth is given for the polar well.", "The search found only far references, which take a large shear, or a shift of over 1.2 Å for some atom or 0.56 Å as a root mean square. A real crystal may well not switch by so long a route.", "The remaining notes are on the crystal's structure and ground state.", "The magnetic order is undecided, since the lowest states are too close to rank with confidence.", "The gap depends on the order: in r²SCAN+rVV10 and on the same k-points, another state, with opposed spins and no net moment, has a gap that is 0.11 eV wider."]}, "run_times": {"this_property": ["The learned potential PET-OMat, screening of polarisation-switching paths (10 atoms, 4 paths): 20 s on 4 vCPUs (Intel Xeon).", "r²SCAN+rVV10 relaxation, 6 runs (10 atoms, spin-polarised): from 16 s (80 k-points, 2 steps) to 3.6 min (100 k-points, 22 steps) on 16 vCPUs, summing to 5.8 min.", "Together these used 95 vCPU-minutes."]}}